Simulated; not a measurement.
{"formula": "Nb4Fe2In5", "space_group": "P2/m", "property": "orbital make-up of the electronic states", "method": {"name": "r²SCAN, with Löwdin's projections of the states", "program": "our DFT code", "known_error": "In our tests on 61 crystals, our DFT code and VASP agreed within 0.05 eV on a centre and 1 point on a share nine times in ten, but another choice of orbitals often changes a share by 10 to 60% of itself, and typically moves a centre by 0.1 eV, or by 0.3 for an early metal's d and 0.7 for a metal's p."}, "notes": ["Our DFT code projects the states on free atoms' orbitals, made orthogonal by Löwdin's method, and our own script averages over energy, so counts and shares are approximate.", "A shell's centre is the mean energy of the middle 80% of its filled states, over all its element's atoms, and its marks are the means around their 10% and 90% points. Its count includes its share of the bonds, so a formally empty shell has one too.", "Energies are from the Fermi level, and states are counted down to −12 eV, or −17 for Nb 4d, In 5s and In 5p. A shell may have gaps between its marks, so its centre is a mean and needn't be a level. Weight in a distant band can pull a mark far out, and the centre too.", "Densities of states are of both spins, and are converged to about 5%, except beside narrow peaks and in dips. Those at the Fermi level are averaged over about 0.1 eV, so beside a steep edge they take in its tail.", "The rest of the states lies in shells that aren't named, such as most elements' outer s, or in no orbital, as between the atoms. Most metals' empty p shells aren't projected on, so their neighbours' counts and shares take in part of that weight.", "These states are calculated without spin–orbit coupling, which would split In 5p.", "The remaining notes are on the crystal's structure and ground state.", "r²SCAN puts the magnetic metals Cr, Fe and Co too low in energy beside many of their compounds, so one that has been made can seem unstable, most of all where that element is among its competing phases.", "r²SCAN can give a metal moments that are too large, or that the real one lacks, and can choose the wrong order."], "values": {"filled_shells": {"Nb 4d": {"electrons_per_atom": 4.4, "centre_eV": -2.34, "lower_mark_eV": -5.0, "upper_mark_eV": -0.7}, "Fe 3d": {"electrons_per_atom": 6.7, "centre_eV": -2.44, "lower_mark_eV": -4.0, "upper_mark_eV": -0.8}, "In 5s": {"electrons_per_atom": 1.0, "centre_eV": -6.39, "lower_mark_eV": -9.1, "upper_mark_eV": -2.7}, "In 5p": {"electrons_per_atom": 2.2, "centre_eV": -3.45, "lower_mark_eV": -7.5, "upper_mark_eV": -1.0}}, "states_at_the_fermi_level_per_eV_per_atom": 0.37, "mean_states_per_eV_per_atom_in_ranges_from_the_fermi_level": {"−1.5 to 0 eV": 0.73, "−0.3 to 0 eV": 0.35, "0 to 0.3 eV": 0.45, "0 to 1.5 eV": 0.83}, "shares_at_the_fermi_level_percent": {"Nb 4d": 60, "Fe 3d": 19, "In 5p": 14, "In 5s": 2, "the rest": 4}, "states_at_the_fermi_level_per_eV_per_atom_of_its_element": {"Nb 4d": 0.6, "Fe 3d": 0.39, "In 5s": 0.016, "In 5p": 0.12}}, "structure": {"cell": {"a": 7.331, "b": 3.123, "c": 9.003, "beta": 94.89}, "sites": [["Nb", "2m", 0.3127, 0, 0.1553], ["Nb", "2m", 0.2952, 0, 0.5613], ["Fe", "2n", 0.4288, 0.5, 0.3669], ["In", "1b", 0, 0.5, 0], ["In", "2n", 0.0411, 0.5, 0.3329], ["In", "2n", 0.3441, 0.5, 0.8597]], "relaxed_in": "r²SCAN", "starting_structure": "a calculated one from the Alexandria database"}, "ground_state": {"method": "r²SCAN", "program": "our DFT code", "energy_above_hull_meV_per_atom": 75, "magnetic_order": "antiferromagnetic"}, "notes_on_the_results": {"notes": ["Within 1.5 eV of the Fermi level the density of states, per eV and atom and averaged over about 0.1 eV, is highest (1.15) at −1.25 eV. Within 1.5 eV of the Fermi level it is lowest (0.34) at −0.10 eV."]}, "run_times": {"this_property": ["Our DFT code, r²SCAN single point with density of states (22 atoms, 132 k-points, 840-point k-mesh for the density of states, spin-polarised): 7.2 min on 16 vCPUs (Intel Xeon)."]}}